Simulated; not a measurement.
{"formula": "La3Au3Bi4", "space_group": "I-43d", "property": "point defect", "of": {"defect": "Mg on La's site"}, "method": {"name": "HSE06 supercell at one k-point, with the atoms held where r²SCAN+rVV10 left them after a search in PBEsol, and corrected for its size", "program": "VASP 6.6.1, with our DFT code for the band gap and the permittivities, and pydefect 0.10.1 for the correction"}, "notes": ["Charges from +1 to −1 were calculated, in a supercell of 60 atoms whose images lie 10.3 Å apart. There, at one mean-value k-point, away from Γ, VASP relaxed eight defect structures with PBEsol, and then, with r²SCAN+rVV10, the best at each charge that the defect held. A relaxation stops, often at its first step in the second functional, once it is predicted to gain under 4 meV more in the first or 8 meV in the second, and that gain is counted. One that runs out of steps may have up to 50 meV left. The size correction (after Kumagai and Oba) uses a static permittivity of 34.", "Only the nearest neighbours are listed, so longer bonds may be left out.", "A shallow level's depth isn't the hybrid's own, since the model takes its mass and permittivity from the study in r²SCAN.", "The remaining notes are on the crystal's structure and ground state.", "The ground state's band edges weren't searched for again with spin–orbit coupling, so its gap with that may be too wide. The ground state's two gaps alone don't show whether spin–orbit coupling has inverted the bands.", "Without spin–orbit coupling, the gap in r²SCAN+rVV10 of a compound of Pb, Bi or Po can be far wider than the real one, as it is in PbTe and Bi₂Te₃.", "With spin–orbit coupling a gap in r²SCAN+rVV10 is usually too narrow, unless the bands are inverted, so it needn't be nearer the real one than the gap without."], "caution": "Some of these results are doubtful; see the notes after them.", "values": {"host_band_gap_eV": 0.77, "stable_charges": [0, -1], "transition_levels": [{"charges": "0/-1", "above_valence_band_eV": 0.01, "below_conduction_band_eV": 0.76, "kind": "shallow acceptor"}]}, "structure": {"cell": {"a": 10.334}, "sites": [["La", "12a", 0.375, 0, 0.25], ["Au", "12b", 0.875, 0, 0.25], ["Bi", "16c", 0.0874, 0.0874, 0.0874]], "relaxed_in": "r²SCAN+rVV10", "starting_structure": "a calculated one from the Materials Project"}, "ground_state": {"method": "r²SCAN+rVV10", "program": "our DFT code", "energy_above_hull_meV_per_atom": 0, "magnetic_order": "none"}, "notes_on_the_results": {"notes": ["VASP then ran HSE06 on two of the defect's structures and on the perfect cell, with the atoms held. Those are the states that were stable in r²SCAN or might become so, and the hybrid hasn't tested any other charge. The valence-band top is the perfect cell's highest level, moved by r²SCAN's step from its k-point to the true top, and the gap of 0.8 eV is HSE06's by our DFT code. These values leave out spin–orbit coupling, which narrows the ground state's gap by 0.20 eV.", "As the Fermi level rises through the gap, the defect's charge goes from 0 to −1. (0/−1) is shallow: no deeper state of its hole was found, and a hydrogen-like model with a calculated band mass of 0.9 free-electron masses binds it by roughly 0.011 eV. No positive state was found to be stable in the gap.", "Counting from the valence-band top, the study from r²SCAN+rVV10's energies, in the same gap, has (0/−1) shallow, about 0.011 eV from the valence-band top by a hydrogen-like model.", "At a charge of −1, it has 4 Au at 2.93 to 2.98 Å and 8 Bi at 3.49 to 3.65 Å, where La had 4 Au at 3.16 Å and 8 Bi at 3.53 to 3.62 Å.", "In HSE06 some of the charge is in a band at a charge of 0, so that state is left out.", "Much of the conduction-band bottom lies on La, whose 4f levels r²SCAN+rVV10 misplaces, so the defect's levels are less sure than usual.", "These further numbers aren't settled. A state at a charge of 0 isn't counted, since some of the charge is in a band. If it is counted, then by HSE06's own states, at 0 and −1, (0/−1) lies 0.15 eV above the valence-band top. The energy of so spread a hole depends on the cell. At its one k-point, the perfect crystal's highest filled level lies 0.10 eV below the valence-band top, and the hole gains up to 0.08 eV by exchange with itself."], "on_the_method": {"known_error": "Only two deep acceptors' levels were checked, which were 0.06 and 0.13 eV deeper than measured."}}, "run_times": {"this_property": ["Our DFT code, r²SCAN single point, 2 runs (20 atoms): 20 s (3×3×3 k-mesh) and 44 s (5×5×5 k-mesh) on 4 vCPUs (AMD EPYC).", "Our DFT code, r²SCAN single point with band energies, 2 runs (20 atoms, 4×4×4 k-mesh): 18 s (bands at 20 k-points) and 32 s (bands at 28 k-points) on 16 vCPUs (AMD EPYC).", "Our DFT code, r²SCAN single point with band energies (20 atoms, 4×4×4 k-mesh, bands at 12 k-points): 56 s on 4 vCPUs (AMD EPYC).", "Our DFT code, HSE06 single point with band energies (20 atoms, 3×3×3 k-mesh, bands at 3 k-points): 4.8 min on 16 vCPUs (AMD EPYC).", "Our DFT code, r²SCAN single point with band energies (20 atoms, 32 k-points, bands at 4 k-points): 32 s on 4 vCPUs (AMD EPYC).", "Our DFT code, r²SCAN DFPT Γ-point phonons, permittivity and Born charges with their ground state (20 atoms, 5×5×5 k-mesh, further k-points of its own for the field's response): 5.3 min on 16 vCPUs (AMD EPYC).", "pydefect, finite-size charge corrections, 8 runs: 2 s each on 4 vCPUs (AMD EPYC), summing to 16 s.", "Its runs, timed or not, include those on the perfect crystal, and the semilocal search for the defect's structures."]}}